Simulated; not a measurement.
{"material": "SrZr₀.₇₅Ti₀.₂₅O₃/PbHfO₃ on LaInO₃(001)", "family": "junctions of perovskite oxides", "design": {"substrate": "LaInO3", "face": "001", "first": "SrZr0.75Ti0.25O3", "second": "PbHfO3"}, "junction": "SrZr₀.₇₅Ti₀.₂₅O₃/PbHfO₃ on LaInO₃(001)", "structure": "perovskite", "substrate": "LaInO₃", "face": "(001)", "method": {"program": "dft", "version": "0.2.0 for most permittivities and relaxations of superlattices", "settings": "PAW at 520 eV. Each layer is relaxed in r²SCAN as a strained bulk crystal. Its band edges are those of a dielectric-dependent hybrid, which is PBE0 with its share of exact exchange set once to the inverse of the layer's electronic permittivity in r²SCAN. r²SCAN adds the shifts from a finer k-mesh and from spin–orbit coupling. The potentials at the atoms of an r²SCAN superlattice line up the two layers, whose middles are held while the interfaces relax, and the barriers are the mean of its two interfaces'."}, "check_against_measurements": {"summary": "The barrier for holes was compared with five measured junctions (Schafranek et al., 2011; Treske et al., 2015; Baniecki et al., 2017; Kim et al., 2019; Hoffmann et al., 2026), which are too few for a verdict. Two of the five are photoemission values that their authors think 0.3 and 0.4 eV too small, and two more junctions were left out since laboratories disagree. Its mean error was 0.58 eV in a value, more than the measured values' mean size of 0.34 eV, and 0.43 eV in a change between two junctions, which beats predicting no change (0.73 eV) only through one of the five. Two barriers calculated as 1.1 eV were measured as 0.16 and 0.30 eV, and one calculated as −0.54 eV as 0.15 eV. HSE06, which hadn't been chosen beforehand, did better on the same five, with 0.37 eV in a value and 0.16 eV in a change. The barrier for electrons did worse than predicting no change, with a mean error of 1.2 eV on six junctions, whose values were derived from valence offsets and gaps, or from tunnelling fits that their authors call underestimates (Kim et al., 2017 and 2019; Cho et al., 2021). Alloys and the gaps are unchecked.", "properties": {"barrier for holes": {"bar": "missed, with too few cases, an error in a change of 0.43 eV, against a bar of 0.35 and 0.73 for predicting no change, and an error in a value of 0.58 eV, against a bar of 0.17", "least_change_taken_as_resolved": "0.75 eV"}}, "failed": {"barrier for electrons": "an error in a change of 0.83 eV, against a bar of 0.13 and 0.27 for predicting no change"}}, "warnings": "An alloy is one small ordered cell, the interfaces are undoped, and the atoms don't vibrate. Whether a layer could be grown, or would relax its strain, separate or take another structure, is untested. Each bulk layer keeps a centre of inversion, so a ferroelectric is calculated unpolarised. The superlattice's free planes can polarise. In five junctions with a titanate, barring their moves in the plane changed the r²SCAN line-up by up to 0.05 eV. Relaxed in the DFT code's r²SCAN, eleven alloys' lattice constants lay from 0.1% below to 0.8% above the interpolated ones, so an alloy's strains can be out by that much. Two B cations in equal amounts are in rock-salt order, whose gap may be far from a random alloy's. The layers share an AO plane at one interface and a BO₂ plane at the other, and the barriers are the mean of the two. Those planes leave no charge even where the cations' valences differ, so any electron gas is left out.", "definitions": "The barrier for electrons is the second layer's conduction edge less the first's, and that for holes is the first's valence edge less the second's. Of the four methods, the last is the result, and the only one that the check against measurements speaks of. The substrate only sets the lattice in the plane. Strain is positive under tension, against a lattice that in an alloy is interpolated linearly between calculated ones.", "barriers_from_the_first_layer_into_the_second_eV": {"r²SCAN": {"electrons": 0.373, "holes": -0.451}, "HSE06": {"electrons": 0.099, "holes": -0.722}, "dielectric-dependent hybrid": {"electrons": -0.015, "holes": -0.923}, "that hybrid with spin–orbit coupling": {"electrons": -0.371, "holes": -0.913}}, "calculated_alignment": "straddling (type I)", "layers": [{"material": "SrZr₀.₇₅Ti₀.₂₅O₃", "is_an_ordered_model_of_an_alloy": true, "strains_along_the_cell_vectors_in_the_plane_percent": [1.72, 1.72], "principal_strains_in_the_plane_percent": [1.72, 1.72], "strain_along_the_growth_percent": -0.91, "mean_bonds_A": {"Zr–O": 2.104, "Ti–O": 2.006}, "mean_B_O_B_angles_degrees": {"in the plane": 160.8, "across the plane": 157.8}, "electronic_permittivity_r2scan": 4.55, "share_of_exact_exchange": 0.22, "orbitals_of_the_edges_r2scan": {"valence": {"O 2p": 0.996}, "conduction": {"O 2p": 0.023, "Zr 4d": 0.251, "Ti 3d": 0.723}}, "gap_eV": {"r²SCAN": 3.034, "HSE06": 4.147, "dielectric-dependent hybrid": 4.618, "that hybrid with spin–orbit coupling": 4.617}, "structure_before_relaxing_A": {"symbols": ["O", "O", "O", "O", "O", "O", "O", "O", "O", "O", "O", "O", "Zr", "Zr", "Zr", "Ti", "Sr", "Sr", "Sr", "Sr"], "cell": [[5.839, 0.0, 0.0], [0.0, 5.839, 0.0], [0.0, 0.0, 8.035134]], "positions": [[1.313775, 1.605725, -0.200868], [4.233275, 1.313775, 0.200868], [1.605725, 4.525225, -0.200868], [4.525225, 4.233275, 0.200868], [0.291965, 0.0, 2.008783], [2.627535, 2.9195, 2.008783], [1.313775, 1.605725, 4.218435], [4.233275, 1.313775, 3.816699], [1.605725, 4.525225, 4.218435], [4.525225, 4.233275, 3.816699], [-0.291965, 0.0, 6.02635], [3.211465, 2.9195, 6.02635], [0.0, 0.0, 0.0], [2.9195, 2.9195, 0.0], [0.0, 0.0, 4.017567], [2.9195, 2.9195, 4.017567], [2.9195, 0.0, 2.008783], [0.0, 2.9195, 2.008783], [2.9195, 0.0, 6.02635], [0.0, 2.9195, 6.02635]]}, "structure_after_relaxing_A": {"symbols": ["O", "O", "O", "O", "O", "O", "O", "O", "O", "O", "O", "O", "Zr", "Zr", "Zr", "Ti", "Sr", "Sr", "Sr", "Sr"], "cell": [[5.839, 0.0, 0.0], [0.0, 5.839, 0.0], [-0.000676, -0.00148, 8.044251]], "positions": [[1.245323, 1.677506, 7.744788], [4.16049, 1.24462, 0.269509], [1.677833, 4.5929, 7.774742], [4.593001, 4.160015, 0.299463], [0.411779, 0.098494, 2.019562], [2.555931, 2.968973, 2.090774], [1.423954, 1.579186, 4.289527], [4.261075, 1.419255, 3.775764], [1.577249, 4.418265, 4.268487], [4.414369, 4.258334, 3.754724], [5.426545, -0.099974, 6.02469], [3.282392, 2.868547, 5.953477], [-0.0, 0.0, 0.0], [2.9195, 2.9195, 0.0], [-0.000338, -0.00074, 4.022126], [2.919162, 2.91876, 4.022126], [2.936627, -0.129458, 2.069528], [-0.019434, 2.804003, 2.074016], [2.901697, 0.127978, 5.974723], [0.018758, 3.033518, 5.970235]]}}, {"material": "PbHfO₃", "is_an_ordered_model_of_an_alloy": false, "strains_along_the_cell_vectors_in_the_plane_percent": [0.43, 0.43], "principal_strains_in_the_plane_percent": [0.43, 0.43], "strain_along_the_growth_percent": -0.48, "mean_bonds_A": {"Hf–O": 2.091}, "mean_B_O_B_angles_degrees": {"in the plane": 160.2, "across the plane": 158.4}, "electronic_permittivity_r2scan": 5.76, "share_of_exact_exchange": 0.174, "orbitals_of_the_edges_r2scan": {"valence": {"O 2p": 0.767, "Pb 6s": 0.223, "Pb 6p": 0.005}, "conduction": {"O 2s": 0.149, "O 2p": 0.059, "Hf 5s": 0.01, "Hf 6s": 0.006, "Hf 5d": 0.059, "Pb 6p": 0.719}}, "gap_eV": {"r²SCAN": 2.956, "HSE06": 3.525, "dielectric-dependent hybrid": 3.68, "that hybrid with spin–orbit coupling": 3.333}, "structure_before_relaxing_A": {"symbols": ["O", "O", "O", "O", "O", "O", "O", "O", "O", "O", "O", "O", "Hf", "Hf", "Hf", "Hf", "Pb", "Pb", "Pb", "Pb"], "cell": [[5.839, 0.0, 0.0], [0.0, 5.839, 0.0], [0.0, 0.0, 8.20086]], "positions": [[1.313775, 1.605725, -0.205027], [4.233275, 1.313775, 0.205027], [1.605725, 4.525225, -0.205027], [4.525225, 4.233275, 0.205027], [0.291942, 0.0, 2.050215], [2.627558, 2.9195, 2.050215], [1.313775, 1.605725, 4.305457], [4.233275, 1.313775, 3.895403], [1.605725, 4.525225, 4.305457], [4.525225, 4.233275, 3.895403], [-0.291942, 0.0, 6.150645], [3.211442, 2.9195, 6.150645], [0.0, 0.0, 0.0], [2.9195, 2.9195, 0.0], [0.0, 0.0, 4.10043], [2.9195, 2.9195, 4.10043], [2.9195, 0.0, 2.050215], [0.0, 2.9195, 2.050215], [2.9195, 0.0, 6.150645], [0.0, 2.9195, 6.150645]]}, "structure_after_relaxing_A": {"symbols": ["O", "O", "O", "O", "O", "O", "O", "O", "O", "O", "O", "O", "Hf", "Hf", "Hf", "Hf", "Pb", "Pb", "Pb", "Pb"], "cell": [[5.839, 0.0, 0.0], [0.0, 5.839, 0.0], [0.0, 0.0, 8.182287]], "positions": [[1.321374, 1.596707, 7.878526], [4.240874, 1.322793, 0.303762], [1.598126, 4.516207, 7.878526], [4.517626, 4.242293, 0.303762], [0.388986, 0.024381, 2.045572], [2.530514, 2.943881, 2.045572], [1.321374, 1.596707, 4.394905], [4.240874, 1.322793, 3.787382], [1.598126, 4.516207, 4.394905], [4.517626, 4.242293, 3.787382], [5.450014, -0.024381, 6.136715], [3.308486, 2.895119, 6.136715], [0.0, -0.0, -0.0], [2.9195, 2.9195, -0.0], [0.0, -0.0, 4.091144], [2.9195, 2.9195, 4.091144], [2.979237, -0.038342, 2.045572], [-0.059737, 2.881158, 2.045572], [2.859763, 0.038342, 6.136715], [0.059737, 2.957842, 6.136715]]}}], "superlattice": {"thicknesses_A": {"PbHfO₃": 22.5, "SrZr₀.₇₅Ti₀.₂₅O₃": 26.1}, "atoms_held": [1, 3, 6, 8, 11, 14, 17, 20, 23, 26, 29, 31, 34, 36, 39, 42, 45, 48, 51, 53, 56, 59, 63, 66, 70, 73, 76, 79, 82, 85, 89, 92, 95, 98, 102, 105, 108, 111, 115, 118], "structure_before_relaxing_A": {"symbols": ["O", "O", "O", "O", "O", "O", "O", "O", "O", "O", "O", "O", "O", "O", "O", "O", "O", "O", "O", "O", "O", "O", "O", "O", "O", "O", "O", "O", "O", "O", "O", "O", "O", "Hf", "Hf", "Hf", "Hf", "Hf", "Hf", "Hf", "Hf", "Hf", "Hf", "Hf", "Pb", "Pb", "Pb", "Pb", "Pb", "Pb", "Pb", "Pb", "Pb", "Pb", "Pb", "O", "O", "O", "O", "O", "O", "O", "O", "O", "O", "O", "O", "O", "O", "O", "O", "O", "O", "O", "O", "O", "O", "O", "O", "O", "O", "O", "O", "O", "O", "O", "O", "O", "O", "O", "O", "O", "O", "O", "Zr", "Zr", "Zr", "Zr", "Zr", "Zr", "Zr", "Zr", "Zr", "Zr", "Ti", "Ti", "Ti", "Sr", "Sr", "Sr", "Sr", "Sr", "Sr", "Sr", "Sr", "Sr", "Sr", "Sr", "Sr", "Sr"], "cell": [[5.839, 0.0, 0.0], [0.0, 5.839, 0.0], [-0.002197, -0.00481, 48.645105]], "positions": [[1.319177, 1.591897, 48.341344], [1.321374, 1.596707, 7.878526], [1.321374, 1.596707, 16.060813], [4.240874, 1.322793, 8.486049], [4.240874, 1.322793, 16.668336], [1.595929, 4.511397, 48.341344], [1.598126, 4.516207, 7.878526], [1.598126, 4.516207, 16.060813], [4.517626, 4.242293, 8.486049], [4.517626, 4.242293, 16.668336], [0.388986, 0.024381, 2.045572], [0.388986, 0.024381, 10.227859], [0.388986, 0.024381, 18.410146], [2.530514, 2.943881, 2.045572], [2.530514, 2.943881, 10.227859], [2.530514, 2.943881, 18.410146], [1.321374, 1.596707, 4.394905], [1.321374, 1.596707, 12.577192], [1.321374, 1.596707, 20.759479], [4.240874, 1.322793, 3.787382], [4.240874, 1.322793, 11.969669], [4.240874, 1.322793, 20.151956], [1.598126, 4.516207, 4.394905], [1.598126, 4.516207, 12.577192], [1.598126, 4.516207, 20.759479], [4.517626, 4.242293, 3.787382], [4.517626, 4.242293, 11.969669], [4.517626, 4.242293, 20.151956], [5.450014, 5.814619, 6.136715], [5.450014, 5.814619, 14.319002], [3.308486, 2.895119, 6.136715], [3.308486, 2.895119, 14.319002], [3.308486, 2.895119, 22.501289], [0.0, 0.0, -0.0], [0.0, 0.0, 8.182287], [0.0, 0.0, 16.364574], [2.9195, 2.9195, 8.182287], [2.9195, 2.9195, 16.364574], [0.0, 0.0, 4.091144], [0.0, 0.0, 12.273431], [0.0, 0.0, 20.455718], [2.9195, 2.9195, 4.091144], [2.9195, 2.9195, 12.273431], [2.9195, 2.9195, 20.455718], [2.979237, 5.800658, 2.045572], [2.979237, 5.800658, 10.227859], [2.979237, 5.800658, 18.410146], [5.779263, 2.881158, 2.045572], [5.779263, 2.881158, 10.227859], [5.779263, 2.881158, 18.410146], [2.859763, 0.038342, 6.136715], [2.859763, 0.038342, 14.319002], [0.059737, 2.957842, 6.136715], [0.059737, 2.957842, 14.319002], [0.059737, 2.957842, 22.501289], [1.24583, 1.678616, 24.212889], [1.245154, 1.677136, 32.25714], [1.244478, 1.675656, 40.301391], [4.160321, 1.24425, 24.781861], [4.159645, 1.24277, 32.826112], [4.158969, 1.24129, 40.870363], [4.16049, 1.24462, 0.269509], [1.67834, 4.59401, 24.242843], [1.677664, 4.59253, 32.287094], [1.676988, 4.59105, 40.331345], [4.592832, 4.159645, 24.811815], [4.592156, 4.158165, 32.856066], [4.59148, 4.156685, 40.900317], [4.593001, 4.160015, 0.299463], [0.41161, 0.098124, 26.531914], [0.410934, 0.096644, 34.576165], [0.410258, 0.095164, 42.620416], [2.555762, 2.968603, 26.603126], [2.555086, 2.967123, 34.647377], [2.55441, 2.965643, 42.691628], [1.423785, 1.578816, 28.801879], [1.423109, 1.577336, 36.84613], [1.422433, 1.575856, 44.890381], [4.260906, 1.418885, 28.288116], [4.26023, 1.417405, 36.332367], [4.259554, 1.415925, 44.376618], [1.57708, 4.417895, 28.780839], [1.576404, 4.416415, 36.82509], [1.575728, 4.414935, 44.869341], [4.4142, 4.257964, 28.267076], [4.413524, 4.256484, 36.311327], [4.412848, 4.255004, 44.355578], [5.427052, 5.740136, 22.492791], [5.426376, 5.738656, 30.537042], [5.4257, 5.737176, 38.581293], [5.425024, 5.735696, 46.625544], [3.282223, 2.868177, 30.465829], [3.281547, 2.866697, 38.51008], [3.280871, 2.865217, 46.554331], [-0.000169, -0.00037, 24.512352], [-0.000845, -0.00185, 32.556603], [-0.001521, -0.00333, 40.600854], [2.919331, 2.91913, 24.512352], [2.918655, 2.91765, 32.556603], [2.917979, 2.91617, 40.600854], [2.9195, 2.9195, -0.0], [-0.000507, -0.00111, 28.534478], [-0.001183, -0.00259, 36.578729], [-0.001859, -0.00407, 44.62298], [2.918993, 2.91839, 28.534478], [2.918317, 2.91691, 36.578729], [2.917641, 2.91543, 44.62298], [2.936458, 5.709172, 26.58188], [2.935782, 5.707692, 34.626131], [2.935106, 5.706212, 42.670382], [5.819397, 2.803633, 26.586368], [5.818721, 2.802153, 34.630619], [5.818045, 2.800673, 42.67487], [2.902204, 0.129088, 22.442824], [2.901528, 0.127608, 30.487075], [2.900852, 0.126128, 38.531326], [2.900176, 0.124648, 46.575577], [0.018589, 3.033148, 30.482587], [0.017913, 3.031668, 38.526838], [0.017237, 3.030188, 46.571089]]}, "structure_after_relaxing_A": {"symbols": ["O", "O", "O", "O", "O", "O", "O", "O", "O", "O", "O", "O", "O", "O", "O", "O", "O", "O", "O", "O", "O", "O", "O", "O", "O", "O", "O", "O", "O", "O", "O", "O", "O", "Hf", "Hf", "Hf", "Hf", "Hf", "Hf", "Hf", "Hf", "Hf", "Hf", "Hf", "Pb", "Pb", "Pb", "Pb", "Pb", "Pb", "Pb", "Pb", "Pb", "Pb", "Pb", "O", "O", "O", "O", "O", "O", "O", "O", "O", "O", "O", "O", "O", "O", "O", "O", "O", "O", "O", "O", "O", "O", "O", "O", "O", "O", "O", "O", "O", "O", "O", "O", "O", "O", "O", "O", "O", "O", "O", "Zr", "Zr", "Zr", "Zr", "Zr", "Zr", "Zr", "Zr", "Zr", "Zr", "Ti", "Ti", "Ti", "Sr", "Sr", "Sr", "Sr", "Sr", "Sr", "Sr", "Sr", "Sr", "Sr", "Sr", "Sr", "Sr"], "cell": [[5.839, 0.0, 0.0], [0.0, 5.839, 0.0], [-0.002197, -0.00481, 48.645105]], "positions": [[1.31872, 1.578576, 48.278814], [1.321374, 1.596707, 7.878526], [1.311854, 1.609479, 16.052775], [4.240874, 1.322793, 8.486049], [4.253265, 1.343171, 16.658403], [1.597403, 4.516149, 48.280059], [1.598126, 4.516207, 7.878526], [1.586822, 4.514251, 16.068416], [4.517626, 4.242293, 8.486049], [4.498249, 4.268002, 16.65719], [0.283578, -0.159273, 2.04026], [0.388986, 0.024381, 10.227859], [0.364248, 0.162688, 18.403043], [2.637755, 2.75748, 2.030018], [2.530514, 2.943881, 10.227859], [2.515146, 2.836982, 18.403618], [1.390014, 1.517293, 4.382734], [1.321374, 1.596707, 12.577192], [1.344304, 1.585867, 20.763283], [4.235168, 1.297409, 3.840971], [4.240874, 1.322793, 11.969669], [4.248643, 1.342772, 20.150739], [1.530808, 4.438169, 4.384643], [1.598126, 4.516207, 12.577192], [1.615419, 4.540669, 20.744505], [4.52738, 4.213463, 3.843483], [4.517626, 4.242293, 11.969669], [4.480928, 4.293727, 20.190221], [5.452372, 5.72648, 6.138577], [5.450014, 5.814619, 14.319002], [3.305358, 2.807503, 6.136318], [3.308486, 2.895119, 14.319002], [3.279406, 2.799242, 22.488908], [0.026856, 0.047031, -0.020317], [-0.0, 0.0, 8.182287], [0.001561, -0.020356, 16.350388], [2.9195, 2.9195, 8.182287], [2.929455, 2.941016, 16.362147], [0.000964, 0.046793, 4.105845], [0.0, 0.0, 12.273431], [0.024144, -0.047474, 20.440891], [2.916366, 2.970331, 4.100076], [2.9195, 2.9195, 12.273431], [2.923339, 2.959336, 20.446906], [2.995148, 6.129725, 2.026253], [2.979237, 5.800658, 10.227859], [3.018219, 5.920296, 18.421199], [5.760781, 3.182949, 2.033663], [5.779263, 2.881158, 10.227859], [5.831547, 2.721206, 18.394457], [2.866462, 0.188256, 6.128436], [2.859763, 0.038342, 14.319002], [0.047626, 3.10549, 6.128541], [0.059737, 2.957842, 14.319002], [0.051879, 2.746543, 22.483838], [1.261376, 1.677015, 24.271226], [1.245154, 1.677136, 32.25714], [1.245656, 1.676945, 40.294743], [4.191487, 1.271464, 24.843957], [4.159645, 1.24277, 32.826112], [4.160951, 1.245962, 40.867149], [4.180126, 1.232794, 0.162989], [1.716623, 4.630191, 24.295326], [1.677664, 4.59253, 32.287094], [1.676464, 4.59229, 40.326126], [4.565896, 4.205446, 24.875755], [4.592156, 4.158165, 32.856066], [4.589217, 4.161005, 40.896494], [4.608362, 4.145691, 0.169778], [0.412416, 0.113925, 26.533855], [0.410934, 0.096644, 34.576165], [0.415032, 0.106992, 42.6146], [2.548508, 2.958346, 26.630602], [2.555086, 2.967123, 34.647377], [2.551327, 2.974213, 42.680068], [1.422471, 1.573108, 28.814942], [1.423109, 1.577336, 36.84613], [1.421572, 1.595116, 44.870293], [4.260931, 1.411597, 28.305095], [4.26023, 1.417405, 36.332367], [4.25292, 1.410588, 44.3595], [1.581835, 4.418072, 28.792749], [1.576404, 4.416415, 36.82509], [1.5818, 4.423203, 44.85143], [4.420342, 4.245777, 28.275422], [4.413524, 4.256484, 36.311327], [4.423449, 4.261562, 44.343653], [5.440884, 5.998033, 22.469514], [5.424816, 5.733872, 30.539977], [5.4257, 5.737176, 38.581293], [5.437836, 5.749349, 46.622014], [3.284506, 2.865946, 30.474188], [3.281547, 2.866697, 38.51008], [3.281616, 2.864271, 46.525011], [-0.001001, -0.052753, 24.515905], [-0.000845, -0.00185, 32.556603], [-0.001078, -0.001639, 40.599145], [2.938078, 2.918493, 24.560058], [2.918655, 2.91765, 32.556603], [2.917817, 2.917829, 40.590483], [2.902446, 2.976429, -0.068842], [0.005795, -0.011601, 28.53925], [-0.001183, -0.00259, 36.578729], [-0.020325, -0.006651, 44.613576], [2.925313, 2.914724, 28.549171], [2.918317, 2.91691, 36.578729], [2.887679, 2.913589, 44.598843], [2.93659, 5.716149, 26.600643], [2.935782, 5.707692, 34.626131], [2.933284, 5.70353, 42.661655], [5.819931, 2.765017, 26.601961], [5.818721, 2.802153, 34.630619], [5.81154, 2.796911, 42.666392], [2.906467, 0.140819, 22.478471], [2.903608, 0.128701, 30.493016], [2.900852, 0.126128, 38.531326], [2.905932, 0.14608, 46.553572], [0.018133, 3.029259, 30.486711], [0.017913, 3.031668, 38.526838], [0.007968, 3.04717, 46.55938]]}}, "run_times": ["r²SCAN relaxation of a strained layer in the DFT code, 4 runs (20 atoms): 47 to 68 s each on 16 vCPUs (AMD EPYC, Intel Xeon).", "r²SCAN bands and permittivity of a strained layer in the DFT code, 2 runs (20 atoms): 99 to 465 s each on 16 vCPUs (AMD EPYC, Intel Xeon).", "r²SCAN, HSE06, dielectric-dependent hybrid and spin–orbit levels of a strained layer in the DFT code, 2 runs (20 atoms): 206 to 209 s each on 16 vCPUs (AMD EPYC, Intel Xeon).", "r²SCAN relaxation of the superlattice (120 atoms): 469 s on 16 vCPUs (Intel Xeon)."]}